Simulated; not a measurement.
{"formula": "Fr2CuF8", "space_group": "I4/mmm", "property": "electric field gradients and quadrupole couplings", "method": {"name": "r²SCAN", "program": "dft", "known_error": "In our tests on 74 crystals, none a known magnet or with a U, 83 quadrupole couplings lay typically 10% from the measured ones, but small ones can be far off, and in four salts with nearly degenerate d orbitals Fe's Mössbauer splittings were mostly 1.6 to 3 times too large."}, "notes": ["The gradients are for atoms at rest. Vzz is the tensor's principal value of largest size. A coupling is the size of eQVzz/h, for the isotope's tabulated quadrupole moment Q (Stone, IAEA, INDC(NDS)-0833, 2021). A site's number counts its element's sites in the structure's order.", "We haven't compared a gradient at Fr with measurement, so the known error doesn't cover it.", "The gradients are those of the magnetic state, whose order, uneven filling of the orbitals or slight distortion can give a site a gradient or an asymmetry that the structure's symmetry forbids. Where it makes a site's atoms differ, the largest is given. An NQR line leaves out the hyperfine field of that order, which would split it.", "The values leave out spin–orbit coupling.", "The remaining notes are on the crystal's structure and ground state.", "Nearly all the compounds of Fr from which the hull is built are copies of like elements' compounds, so a missing competing phase is likelier than usual.", "r²SCAN can choose the wrong magnetic order, or give one to a crystal that really has none."], "caution": "The crystal's structure or ground state is in some doubt; see the notes after the results.", "structure": {"cell": {"a": 6.388, "c": 9.792}, "sites": [["Fr", "4d", 0, 0.5, 0.25], ["Cu", "2a", 0, 0, 0], ["F", "4e", 0, 0, 0.1954], ["F", "4e", 0, 0, 0.4267], ["F", "8h", 0.1967, 0.1967, 0]], "relaxed_in": "r²SCAN", "starting_structure": "a guess, made by putting other elements into another crystal's structure, with its cell estimated from like compounds, by learned potentials and a fit to DFT's volumes"}, "values": {"sites": {"Fr": {"Vzz_1e21_V_per_m2": 0.93, "asymmetry": 0.0}, "Cu": {"Vzz_1e21_V_per_m2": -13.1, "asymmetry": 0.0, "Vzz_axis": "along c (towards a neighbouring F)", "isotope": "63Cu", "quadrupole_coupling_size_MHz": 69.9, "highest_NQR_line_MHz": 34.9}, "F1": {"Vzz_1e21_V_per_m2": 17.4, "asymmetry": 0.0}, "F2": {"Vzz_1e21_V_per_m2": 59.8, "asymmetry": 0.0}, "F3": {"Vzz_1e21_V_per_m2": 24.5, "asymmetry": 0.01}}}, "ground_state": {"method": "r²SCAN", "program": "dft", "energy_above_hull_meV_per_atom": 0, "magnetic_order": "antiferromagnetic"}, "notes_on_the_results": {"notes": ["By Löwdin's projections, Cu's d orbitals hold 8.71 electrons, and dxy + dx²−y² − (dxz + dyz)/2 − dz² is −0.34, with z along the axis of Vzz. These counts move charge from anions to cations, so they compare only between sites with like neighbours, and to about 0.03 electron. A positive imbalance makes Vzz more positive, but uneven p orbitals, which aren't counted, often outweigh it.", "The remaining notes are on the crystal's structure and ground state.", "The crystal's relaxation began in space group C2/m with 11 atoms in the primitive cell, and ended within 0.03 Å of the higher symmetry of space group I4/mmm.", "Without a U, the gap in r²SCAN of a compound with moments on an open d shell can be several times too narrow."]}, "run_times": {"this_property": ["r²SCAN single point with electric field gradients (22 atoms, 108 k-points, spin-polarised): 4.9 min on 4 vCPUs (Intel Xeon).", "r²SCAN single point (22 atoms, 108 k-points, spin-polarised): 4.9 min on 4 vCPUs (Intel Xeon).", "Together these used 39 vCPU-minutes."]}}